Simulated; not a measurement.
{"series": "Wet etching by HF, with 2 further water molecules: Si–SiH₃, with H or OH on the centre", "what_changes": "the number of OH groups on the centre", "about": "These values are gathered from the members' own records, and the series may have further members that aren't given here. A pair of members is compared in the methods that have both. The methods disagree on it if two put it in opposite orders, each by more than any stated margin, and it's otherwise too close to tell if one is within that margin. Signs are counted likewise. A percentage is null where the mean size is within the margin. Agreement between methods doesn't show that they're right.", "quantities": [{"quantity": "the free-energy barrier at 25 °C, in kJ/mol, as the largest rise from the separate reactants, their complex or an intermediate", "methods_and_checks": ["Each cluster is a free molecule, whose name gives the bond that breaks after a dash, or as atoms 1 and 2 of its SMILES, and one step's rate isn't a film's etch rate. The functionals' values are def2-TZVPD single points by PySCF 2.15.1, in SMD water unless another continuum is named, on B3LYP-D4's structures, which a learned potential proposed, and with B3LYP-D4's vibrations. Any CCSD(T) is Psi4 1.11's DLPNO, with MP2's correction to the basis limit and ωB97M-V's solvation. The separate reactants are the cluster alone, and the etchant with its waters, each at 1 mol/L but for water, which is pure. Every method's barrier is along the path whose top is the lowest found by ωB97M-V, though it may start from a minimum beside that path, and every method's highest free energy is on that same path, which needn't be the lowest by the other methods. These calculations missed their check against measurements. ωB97M-V's barriers are 13 kJ/mol (17%) off on average for molecules in water, and order 49 of 53 clearly different pairs rightly, but its differences are about as far off as the measured ones are large. Against films' etch rates it's 27 kJ/mol (30%) off for Si, Ge and their compounds, and 44 (54%) too low for metals' oxides. It orders only 24 of 35 clear pairs of films rightly, and wrongly makes nitride faster than silica in dilute HF, and Ge slower than Si in H₂O₂."], "members": [{"member": "SiH₃–SiH₃", "note": "Associative.", "ωB97M-V": 114.6, "PBE0-D3(BJ)": 113.7, "r²SCAN-D4": 109.6, "LC-ωPBE-D3(BJ)": 124.6, "CCSD(T)": 131.4, "ωB97M-V in C-PCM": 137.0}, {"member": "Si(OH)₃–SiH₃", "note": "Associative.", "ωB97M-V": 83.1, "PBE0-D3(BJ)": 85.4, "r²SCAN-D4": 77.2, "LC-ωPBE-D3(BJ)": 105.2, "CCSD(T)": 95.5, "ωB97M-V in C-PCM": 96.6}], "agreement": {"margin": 4.0, "all methods": {"on_each_member's_sign": {"agree": 2, "disagree": 0}, "on_each_pair's_order": {"agree": 1, "disagree": 0}}, "PBE0-D3(BJ) against ωB97M-V": {"on_each_member's_sign": {"agree": 2, "disagree": 0}, "on_each_pair's_order": {"agree": 1, "disagree": 0}, "mean_difference": 0.7, "mean_absolute_difference_as_percent_of_the_mean_size": 1.6, "mean_absolute_difference_in_changes_between_members_as_percent_of_their_mean_size": 10.2}, "r²SCAN-D4 against ωB97M-V": {"on_each_member's_sign": {"agree": 2, "disagree": 0}, "on_each_pair's_order": {"agree": 1, "disagree": 0}, "mean_difference": -5.45, "mean_absolute_difference_as_percent_of_the_mean_size": 5.5, "mean_absolute_difference_in_changes_between_members_as_percent_of_their_mean_size": 2.9}, "LC-ωPBE-D3(BJ) against ωB97M-V": {"on_each_member's_sign": {"agree": 2, "disagree": 0}, "on_each_pair's_order": {"agree": 1, "disagree": 0}, "mean_difference": 16.1, "mean_absolute_difference_as_percent_of_the_mean_size": 16.2, "mean_absolute_difference_in_changes_between_members_as_percent_of_their_mean_size": 38.4}, "CCSD(T) against ωB97M-V": {"on_each_member's_sign": {"agree": 2, "disagree": 0}, "on_each_pair's_order": {"agree": 1, "disagree": 0}, "mean_difference": 14.6, "mean_absolute_difference_as_percent_of_the_mean_size": 14.8, "mean_absolute_difference_in_changes_between_members_as_percent_of_their_mean_size": 14.0}, "ωB97M-V in C-PCM against ωB97M-V": {"on_each_member's_sign": {"agree": 2, "disagree": 0}, "on_each_pair's_order": {"agree": 1, "disagree": 0}, "mean_difference": 18.0, "mean_absolute_difference_as_percent_of_the_mean_size": 18.2, "mean_absolute_difference_in_changes_between_members_as_percent_of_their_mean_size": 28.3}}}, {"quantity": "the path's highest free energy above the separate reactants at 25 °C, in kJ/mol", "methods_and_checks": ["Each cluster is a free molecule, whose name gives the bond that breaks after a dash, or as atoms 1 and 2 of its SMILES, and one step's rate isn't a film's etch rate. The functionals' values are def2-TZVPD single points by PySCF 2.15.1, in SMD water unless another continuum is named, on B3LYP-D4's structures, which a learned potential proposed, and with B3LYP-D4's vibrations. Any CCSD(T) is Psi4 1.11's DLPNO, with MP2's correction to the basis limit and ωB97M-V's solvation. The separate reactants are the cluster alone, and the etchant with its waters, each at 1 mol/L but for water, which is pure. Every method's barrier is along the path whose top is the lowest found by ωB97M-V, though it may start from a minimum beside that path, and every method's highest free energy is on that same path, which needn't be the lowest by the other methods. These calculations missed their check against measurements. ωB97M-V's barriers are 13 kJ/mol (17%) off on average for molecules in water, and order 49 of 53 clearly different pairs rightly, but its differences are about as far off as the measured ones are large. Against films' etch rates it's 27 kJ/mol (30%) off for Si, Ge and their compounds, and 44 (54%) too low for metals' oxides. It orders only 24 of 35 clear pairs of films rightly, and wrongly makes nitride faster than silica in dilute HF, and Ge slower than Si in H₂O₂."], "members": [{"member": "SiH₃–SiH₃", "ωB97M-V": 114.6, "PBE0-D3(BJ)": 113.7, "r²SCAN-D4": 109.6, "LC-ωPBE-D3(BJ)": 124.6, "CCSD(T)": 131.4, "ωB97M-V in C-PCM": 137.0}, {"member": "Si(OH)₃–SiH₃", "ωB97M-V": 83.1, "PBE0-D3(BJ)": 85.4, "r²SCAN-D4": 77.2, "LC-ωPBE-D3(BJ)": 105.2, "CCSD(T)": 95.5, "ωB97M-V in C-PCM": 96.6}], "agreement": {"margin": 4.0, "all methods": {"on_each_member's_sign": {"agree": 2, "disagree": 0}, "on_each_pair's_order": {"agree": 1, "disagree": 0}}, "PBE0-D3(BJ) against ωB97M-V": {"on_each_member's_sign": {"agree": 2, "disagree": 0}, "on_each_pair's_order": {"agree": 1, "disagree": 0}, "mean_difference": 0.7, "mean_absolute_difference_as_percent_of_the_mean_size": 1.6, "mean_absolute_difference_in_changes_between_members_as_percent_of_their_mean_size": 10.2}, "r²SCAN-D4 against ωB97M-V": {"on_each_member's_sign": {"agree": 2, "disagree": 0}, "on_each_pair's_order": {"agree": 1, "disagree": 0}, "mean_difference": -5.45, "mean_absolute_difference_as_percent_of_the_mean_size": 5.5, "mean_absolute_difference_in_changes_between_members_as_percent_of_their_mean_size": 2.9}, "LC-ωPBE-D3(BJ) against ωB97M-V": {"on_each_member's_sign": {"agree": 2, "disagree": 0}, "on_each_pair's_order": {"agree": 1, "disagree": 0}, "mean_difference": 16.1, "mean_absolute_difference_as_percent_of_the_mean_size": 16.2, "mean_absolute_difference_in_changes_between_members_as_percent_of_their_mean_size": 38.4}, "CCSD(T) against ωB97M-V": {"on_each_member's_sign": {"agree": 2, "disagree": 0}, "on_each_pair's_order": {"agree": 1, "disagree": 0}, "mean_difference": 14.6, "mean_absolute_difference_as_percent_of_the_mean_size": 14.8, "mean_absolute_difference_in_changes_between_members_as_percent_of_their_mean_size": 14.0}, "ωB97M-V in C-PCM against ωB97M-V": {"on_each_member's_sign": {"agree": 2, "disagree": 0}, "on_each_pair's_order": {"agree": 1, "disagree": 0}, "mean_difference": 18.0, "mean_absolute_difference_as_percent_of_the_mean_size": 18.2, "mean_absolute_difference_in_changes_between_members_as_percent_of_their_mean_size": 28.3}}}, {"quantity": "the free energy of the whole reaction with the neutral reagent, between separate molecules with no explicit water at 25 °C, in kJ/mol", "methods_and_checks": ["Each cluster is a free molecule, whose name gives the bond that breaks after a dash, or as atoms 1 and 2 of its SMILES, and one step's rate isn't a film's etch rate. The functionals' values are def2-TZVPD single points by PySCF 2.15.1, in SMD water unless another continuum is named, on B3LYP-D4's structures, which a learned potential proposed, and with B3LYP-D4's vibrations. Any CCSD(T) is Psi4 1.11's DLPNO, with MP2's correction to the basis limit and ωB97M-V's solvation. The separate reactants are the cluster alone, and the etchant with its waters, each at 1 mol/L but for water, which is pure.", "Against eight measured equilibria, ωB97M-V's net reactions are 28 kJ/mol (109%) too favourable for the four in which HF replaces a borate's OH, and 6 (47%) off on average for the rest.", "Against the NBS tables (Wagman et al., J. Phys. Chem. Ref. Data 11, Suppl. 2, 1982), ωB97M-V in SMD hydrates a lone HF 14 kJ/mol (43%) too weakly, and a water 4 kJ/mol (16%) too strongly, which by itself makes the side with HF too high."], "members": [{"member": "SiH₃–SiH₃", "ωB97M-V": -116.2, "PBE0-D3(BJ)": -93.1, "r²SCAN-D4": -108.8, "LC-ωPBE-D3(BJ)": -101.3, "CCSD(T)": -111.1, "ωB97M-V in C-PCM": -117.5}, {"member": "Si(OH)₃–SiH₃", "ωB97M-V": -163.8, "PBE0-D3(BJ)": -142.8, "r²SCAN-D4": -160.7, "LC-ωPBE-D3(BJ)": -148.9, "CCSD(T)": -160.9, "ωB97M-V in C-PCM": -165.5}], "agreement": {"margin": 4.0, "all methods": {"on_each_member's_sign": {"agree": 2, "disagree": 0}, "on_each_pair's_order": {"agree": 1, "disagree": 0}}, "PBE0-D3(BJ) against ωB97M-V": {"on_each_member's_sign": {"agree": 2, "disagree": 0}, "on_each_pair's_order": {"agree": 1, "disagree": 0}, "mean_difference": 22.1, "mean_absolute_difference_as_percent_of_the_mean_size": 15.8, "mean_absolute_difference_in_changes_between_members_as_percent_of_their_mean_size": 4.4}, "r²SCAN-D4 against ωB97M-V": {"on_each_member's_sign": {"agree": 2, "disagree": 0}, "on_each_pair's_order": {"agree": 1, "disagree": 0}, "mean_difference": 5.25, "mean_absolute_difference_as_percent_of_the_mean_size": 3.8, "mean_absolute_difference_in_changes_between_members_as_percent_of_their_mean_size": 9.0}, "LC-ωPBE-D3(BJ) against ωB97M-V": {"on_each_member's_sign": {"agree": 2, "disagree": 0}, "on_each_pair's_order": {"agree": 1, "disagree": 0}, "mean_difference": 14.9, "mean_absolute_difference_as_percent_of_the_mean_size": 10.6, "mean_absolute_difference_in_changes_between_members_as_percent_of_their_mean_size": 0.0}, "CCSD(T) against ωB97M-V": {"on_each_member's_sign": {"agree": 2, "disagree": 0}, "on_each_pair's_order": {"agree": 1, "disagree": 0}, "mean_difference": 4.0, "mean_absolute_difference_as_percent_of_the_mean_size": 2.9, "mean_absolute_difference_in_changes_between_members_as_percent_of_their_mean_size": 4.6}, "ωB97M-V in C-PCM against ωB97M-V": {"on_each_member's_sign": {"agree": 2, "disagree": 0}, "on_each_pair's_order": {"agree": 1, "disagree": 0}, "mean_difference": -1.5, "mean_absolute_difference_as_percent_of_the_mean_size": 1.1, "mean_absolute_difference_in_changes_between_members_as_percent_of_their_mean_size": 0.8}}}]}